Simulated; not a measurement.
{"formula": "BaEu2ZnO5", "space_group": "Pnma", "property": "orbital make-up of the electronic states", "method": {"name": "r²SCAN, with Löwdin's projections of the states", "program": "our DFT code", "known_error": "In our tests on 61 crystals, our DFT code and VASP agreed within 0.05 eV on a centre and 1 point on a share nine times in ten, but another choice of orbitals often changes a share by 10 to 60% of itself, and typically moves a centre by 0.1 eV, or by 0.3 for an early metal's d and 0.7 for a metal's p."}, "notes": ["Our DFT code projects the states on free atoms' orbitals, made orthogonal by Löwdin's method, and our own script averages over energy, so counts and shares are approximate.", "A shell's centre is the mean energy of the middle 80% of its filled states, over all its element's atoms, and its marks are the means around their 10% and 90% points. Its count includes its share of the bonds, so a formally empty shell has one too.", "What a shell has below the lowest energy that is counted, as in the 2s bands of N, O and F, is left out, so its count can be short.", "In our tests against measurement (in arXiv:1505.05245 and arXiv:2007.11150), r²SCAN put the d states of Zn and Cd 1.6 to 3.2 eV too high.", "Energies are from the valence-band top, and states are counted down to −12 eV, or −17 for Ba 5p and Zn 3d. A shell may have gaps between its marks, so its centre is a mean and needn't be a level. Weight in a distant band can pull a mark far out, and the centre too.", "The shares of the highest filled and the lowest empty state are means over any states that are degenerate with them. Those within 0.3 eV can differ, since a flatter band nearby can outweigh that state.", "The rest of the states lies in shells that aren't named, such as most elements' outer s, or in no orbital, as between the atoms. Most metals' empty p shells aren't projected on, so their neighbours' counts and shares take in part of that weight.", "The empty d shell of Ba is projected on for the shares, and not for the counts.", "The d shells of Ba and Eu are wide enough to take in part of the neighbours' states, so their weight in the filled states can be too high.", "These states are calculated without spin–orbit coupling, which would split Ba 5p and Eu 4f.", "The remaining notes are on the crystal's structure and ground state.", "r²SCAN puts Eu's filled 4f levels too high, which narrows the gap of a compound of divalent Eu or closes it, and its volume can be 5% too small. It also binds trivalent Eu too weakly, by about 0.6 eV for each Eu atom beyond its usual error, in our test against measurement.", "Beside the open 4f shell of trivalent Ce, Eu or Yb, the gap in r²SCAN usually opens at the 4f levels, and was 4 to 8 times too narrow in our tests on five oxides.", "r²SCAN can choose the wrong magnetic order, or give one to a crystal that really has none."], "caution": "The crystal's structure or ground state is in some doubt; see the notes after the results.", "values": {"filled_shells": {"Ba 5p": {"electrons_per_atom": 5.9, "centre_eV": -11.74, "lower_mark_eV": -11.9, "upper_mark_eV": -11.1}, "Eu 5d": {"electrons_per_atom": 1.3, "centre_eV": -2.98, "lower_mark_eV": -5.4, "upper_mark_eV": -1.5}, "Eu 4f": {"electrons_per_atom": 6.2, "centre_eV": -1.11, "lower_mark_eV": -2.0, "upper_mark_eV": -0.4}, "Zn 3d": {"electrons_per_atom": 9.9, "centre_eV": -5.38, "lower_mark_eV": -5.7, "upper_mark_eV": -3.2}, "O 2p": {"electrons_per_atom": 5.0, "centre_eV": -2.25, "lower_mark_eV": -4.3, "upper_mark_eV": -0.9}}, "shares_within_0.3_eV_of_the_valence_band_top_percent": {"Eu 4f": 55, "O 2p": 39, "Zn 3d": 2, "Eu 5d": 1, "the rest": 2}, "shares_within_0.3_eV_of_the_conduction_band_bottom_percent": {"Eu 4f": 85, "O 2p": 12, "Eu 5d": 1, "the rest": 2}, "shares_of_the_highest_filled_state_percent": {"O 2p": 48, "Eu 4f": 44, "Zn 3d": 6, "Eu 5d": 1, "the rest": 2}, "shares_of_the_lowest_empty_state_percent": {"Eu 4f": 92, "O 2p": 5, "Eu 5d": 1, "the rest": 1}, "other_spins_edge_below_the_valence_band_top_eV": 0.4, "other_spins_edge_above_the_conduction_band_bottom_eV": 3.25, "top_and_bottom_have_opposite_spins": false}, "structure": {"cell": {"a": 12.522, "b": 5.778, "c": 7.2}, "sites": [["Ba", "4c", 0.0998, 0.25, 0.073], ["Eu", "4c", 0.2092, 0.25, 0.6166], ["Eu", "4c", 0.4263, 0.25, 0.895], ["Zn", "4c", 0.3506, 0.25, 0.3052], ["O", "4c", 0.4017, 0.25, 0.5651], ["O", "8d", 0.0655, 0.5052, 0.6688], ["O", "8d", 0.2253, 0.004, 0.353]], "relaxed_in": "r²SCAN", "starting_structure": "a measured one from the Crystallography Open Database"}, "ground_state": {"method": "r²SCAN", "program": "our DFT code", "energy_above_hull_meV_per_atom": 1, "magnetic_order": "ferromagnetic"}, "notes_on_the_results": {"notes": ["The highest energy at which Ba 5p holds most of the states is −11.45 eV, and the next band begins 5.70 eV above that.", "The remaining notes are on the crystal's structure and ground state.", "Its Eu has a moment of about 6 μB, which marks it as trivalent, or nearly so. The real trivalent ion has no moment in its ground state, since its orbital moment, which is left out here, cancels its spin. r²SCAN also puts its one empty majority-spin 4f level at or just above the Fermi level, which closes any real gap or makes it far too narrow."]}, "run_times": {"this_property": ["Our DFT code, r²SCAN single point with density of states, 2 runs (36 atoms, 60 k-points, 400-point k-mesh for the density of states, spin-polarised): 5.4 to 5.7 min each on 16 vCPUs (AMD EPYC).", "Of these, the runs added for the analysis of the shells (methods run: r²SCAN) used 91 vCPU-minutes.", "Of these, the runs added for the analysis of the band edges (methods run: r²SCAN) used 86 vCPU-minutes.", "A calculation may also rest on runs that weren't added for it."]}}